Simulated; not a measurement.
{"formula": "Yb3Pd2Ga9", "space_group": "Immm", "property": "orbital make-up of the electronic states", "method": {"name": "r²SCAN, with Löwdin's projections of the states", "program": "our DFT code", "known_error": "In our tests on 61 crystals, our DFT code and VASP agreed within 0.05 eV on a centre and 1 point on a share nine times in ten, but another choice of orbitals often changes a share by 10 to 60% of itself, and typically moves a centre by 0.1 eV, or by 0.3 for an early metal's d and 0.7 for a metal's p."}, "notes": ["Our DFT code projects the states on free atoms' orbitals, made orthogonal by Löwdin's method, and our own script averages over energy, so counts and shares are approximate.", "A shell's centre is the mean energy of the middle 80% of its filled states, over all its element's atoms, and its marks are the means around their 10% and 90% points. Its count includes its share of the bonds, so a formally empty shell has one too.", "Energies are from the Fermi level, and states are counted down to −12 eV, or −17 for Yb 5d, Ga 4s and Ga 4p. A shell may have gaps between its marks, so its centre is a mean and needn't be a level. Weight in a distant band can pull a mark far out, and the centre too.", "Densities of states are of both spins, and are converged to about 5%, except beside narrow peaks and in dips. Those at the Fermi level are averaged over about 0.1 eV, so beside a steep edge they take in its tail.", "The rest of the states lies in shells that aren't named, such as most elements' outer s, or in no orbital, as between the atoms. Most metals' empty p shells aren't projected on, so their neighbours' counts and shares take in part of that weight.", "The d shell of Yb is wide enough to take in part of the neighbours' states, so its weight in the filled states and at the Fermi level can be too high.", "These states are calculated without spin–orbit coupling, which would split Yb 4f.", "The remaining notes are on the crystal's structure and ground state.", "r²SCAN binds trivalent Yb too weakly, by about 0.6 eV for each Yb atom beyond its usual error, and divalent YbCl₂ by 0.4, in our tests against measurement. It also puts Yb's filled 4f levels too high, which narrows the gap of a compound of divalent Yb or closes it."], "caution": "The crystal's structure or ground state is in some doubt; see the notes after the results.", "structure": {"cell": {"a": 4.222, "b": 9.548, "c": 12.441}, "sites": [["Yb", "2a", 0, 0, 0], ["Yb", "4i", 0, 0, 0.299], ["Pd", "4h", 0, 0.182, 0.5], ["Ga", "2d", 0.5, 0, 0.5], ["Ga", "8l", 0, 0.2817, 0.1379], ["Ga", "8l", 0, 0.3668, 0.3447]], "relaxed_in": "r²SCAN", "starting_structure": "a calculated one from the Materials Project"}, "values": {"filled_shells": {"Yb 5d": {"electrons_per_atom": 1.9, "centre_eV": -3.77, "lower_mark_eV": -8.6, "upper_mark_eV": -0.5}, "Yb 4f": {"electrons_per_atom": 13.7, "centre_eV": -0.28, "lower_mark_eV": -0.4, "upper_mark_eV": -0.2}, "Pd 4d": {"electrons_per_atom": 9.2, "centre_eV": -3.51, "lower_mark_eV": -5.0, "upper_mark_eV": -1.9}, "Ga 4s": {"electrons_per_atom": 0.9, "centre_eV": -6.91, "lower_mark_eV": -9.9, "upper_mark_eV": -2.3}, "Ga 4p": {"electrons_per_atom": 2.1, "centre_eV": -3.37, "lower_mark_eV": -8.0, "upper_mark_eV": -0.8}}, "states_at_the_fermi_level_per_eV_per_atom": 0.56, "mean_states_per_eV_per_atom_in_ranges_from_the_fermi_level": {"−1.5 to 0 eV": 2.34, "−0.3 to 0 eV": 6.68, "0 to 0.3 eV": 0.31, "0 to 1.5 eV": 0.29}, "shares_at_the_fermi_level_percent": {"Yb 4f": 61, "Ga 4p": 20, "Yb 5d": 11, "Pd 4d": 5, "Ga 4s": 2, "the rest": 1}, "states_at_the_fermi_level_per_eV_per_atom_of_its_element": {"Yb 5d": 0.29, "Yb 4f": 1.59, "Pd 4d": 0.18, "Ga 4s": 0.02, "Ga 4p": 0.17}}, "ground_state": {"method": "r²SCAN", "program": "our DFT code", "energy_above_hull_meV_per_atom": 0, "magnetic_order": "none"}, "notes_on_the_results": {"notes": ["Within 1.5 eV of the Fermi level the density of states, per eV and atom and averaged over about 0.1 eV, is highest (11.83) at −0.25 eV. It stays above half of that from −0.38 to −0.18 eV. Within 1.5 eV of the Fermi level it is lowest (0.17) at +0.75 eV.", "The remaining notes are on the crystal's structure and ground state.", "Spin–orbit coupling takes the ground state's density of states at the Fermi level from 0.56 to 1.77 per eV per atom. So large a change may come from a sharp peak, and is then unreliable."]}, "run_times": {"this_property": ["Our DFT code, r²SCAN single point with density of states (14 atoms, 9×9×9 k-mesh, 17×17×17 k-mesh for the density of states): 2.6 min on 16 vCPUs (AMD EPYC)."]}}